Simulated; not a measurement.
{"formula": "C3H5N3O4S", "space_group": "P-1", "property": "refractive index and optical absorption", "method": {"name": "r²SCAN+rVV10 by independent particles, moved to HSE06's gap, without excitons, local fields, phonons or spin–orbit coupling", "program": "dft", "known_error": "In our tests on three crystals of molecules or rare-gas atoms the refractive index was 6 to 9% too high, partly because their relaxed cells are denser than the measured ones."}, "notes": ["Local fields, which are strong in a molecule or a molecular ion, would lower the index most along its bonds, and can halve the birefringence, though they hardly changed a carbonate's.", "The onsets rest on HSE06's gap, which is too narrow in such crystals, and leave out excitons, which lower a real edge and so take back much of that error, or reverse it. In our two tests, that gap lay 0.3 and 0.4 eV above the measured edge of absorption.", "Coordinates of k are in the reciprocal axes of the conventional cell.", "The remaining notes are on the crystal's structure and ground state.", "In a crystal of molecules, the gap in r²SCAN+rVV10 was typically 35 to 45% narrower than by G₀W₀ in our tests."], "values": {"refractive_index_at_long_wavelengths": 1.67, "electronic_permittivity": 2.8, "refractive_index_at_589_nm": 1.7, "refractive_index_at_589_nm_by_polarisation": {"at 46° from b": 1.51, "at 52° from b": 1.71, "at 37° from a": 1.85}, "birefringence_at_long_wavelengths": 0.319, "birefringence_at_589_nm": 0.341, "abbe_number": 45, "onset_of_direct_absorption_at_1_per_μm_eV": 6.1, "onset_above_band_gap_eV": 0.04, "onset_of_direct_absorption_at_10_per_μm_eV": 6.18, "direct_absorption_at_589_nm_per_μm": 0, "efficiency_of_an_ideal_solar_cell_0.5_μm_thick_by_direct_absorption_percent": 0.0}, "structure": {"cell": {"a": 5.323, "b": 7.758, "c": 8.489, "alpha": 106.24, "beta": 100.96, "gamma": 103.7}, "sites": [["C", "2i", 0.0417, 0.1102, 0.3321], ["C", "2i", 0.2822, 0.7364, 0.2739], ["C", "2i", 0.4095, 0.2598, 0.2952], ["H", "2i", 0.2334, 0.7782, 0.3955], ["H", "2i", 0.2718, 0.5881, 0.2302], ["H", "2i", 0.2834, 0.6342, 0.7915], ["H", "2i", 0.3141, 0.4837, 0.5996], ["H", "2i", 0.4781, 0.8245, 0.2784], ["O", "2i", 0.0885, 0.7097, 0.9574], ["O", "2i", 0.1552, 0.9358, 0.6194], ["O", "2i", 0.2289, 0.3164, 0.8655], ["O", "2i", 0.3299, 0.0954, 0.1625], ["N", "2i", 0.0788, 0.9964, 0.1769], ["N", "2i", 0.2528, 0.2725, 0.3983], ["N", "2i", 0.3745, 0.6115, 0.6964], ["S", "2i", 0.0349, 0.7605, 0.1212]], "relaxed_in": "r²SCAN+rVV10", "starting_structure": "a measured one from the Crystallography Open Database"}, "ground_state": {"method": "r²SCAN+rVV10", "program": "dft", "energy_above_hull_meV_per_atom": 290, "magnetic_order": "none"}, "notes_on_the_results": {"notes": ["Every transition is moved up by 1.10 eV, which makes the least direct gap 6.10 eV, as in HSE06. The band gap in HSE06 is 6.06 eV, and without phonons nothing is absorbed between the two.", "The transition across r²SCAN+rVV10's least direct gap, at the zone-boundary point k = (0.5, 0, 0), is allowed: its Kane energy 2|p|²/m is 1.03 eV, as a mean over polarisations. That is summed over the 2 transitions within about 0.03 eV of the lowest.", "Some polarisation reaches 1 per μm at 6.10 eV, and at 6.49 eV all of them do, a spread of 0.39 eV. The first polarisation lies at 43° from b and the last at 43° from c, 88° apart.", "Up to 13 eV, the mean ε₂, smoothed by 0.1 eV, has peaks of 5.3 at 6.7 eV, 1.1 at 8.0 eV, 1.4 at 8.7 eV and 2.9 at 10.3 eV.", "The remaining notes are on the crystal's structure and ground state.", "Its volume ends 6% smaller than in the measured structure from which it began. The calculation leaves out thermal and zero-point expansion."]}, "run_times": {"this_property": ["HSE06 single point with band energies (32 atoms, 20 k-points, bands at 6 k-points): 14 s on 16 vCPUs (AMD EPYC).", "r²SCAN+rVV10 single point with independent-particle optics (32 atoms, 60 k-points, 30-point k-mesh for the optics, 139 bands, k·p interpolation between the k-points): 26 s on 16 vCPUs (AMD EPYC).", "r²SCAN+rVV10 single point with independent-particle optics (32 atoms, 60 k-points, 1 k-point for the optics, 53 empty bands): 16 s on 16 vCPUs (AMD EPYC).", "Together these used 15 vCPU-minutes."]}}